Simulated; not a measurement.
{"formula": "Dy2OS2", "space_group": "P2_1/c", "property": "point defect", "of": {"defect": "S vacancy", "site": ["S", "4e", 0.4236, 0.2229, 0.4697]}, "method": {"name": "r²SCAN supercell at one k-point, searched from several starting structures in PBEsol, corrected for its size, and set against HSE06's band edges", "program": "VASP 6.6.1, with our DFT code for the band edges and the permittivity, and pydefect 0.10.1 for the correction", "known_error": "Seven anion vacancies' levels were 0.6 eV from measured ones on average; formation energies were 0.5 eV off for Schottky and Frenkel pairs, nearly all in halides, and a like calculation of neutral oxygen vacancies was 0.8 eV off."}, "notes": ["Aligned by the mean electrostatic potential, HSE06's valence-band top lies 0.41 eV below r²SCAN's, and its conduction-band bottom 0.18 eV above r²SCAN's, whose gap is 2.96 eV with the supercell's settings. The 4f electrons of Dy are held in the core, so any band edge, level or trapping that they would bring is left out. Unless it is said below, a deep level stays put while those edges move, so its depth changes by that edge's shift.", "The remaining notes are on the crystal's structure and ground state.", "Dy is calculated as trivalent, with its 4f electrons held in the core, so their moment and levels are left out. Its PAW file is pslibrary's, regenerated with an added f projector that was set by agreement with VASP.", "The gap in r²SCAN is usually too narrow, but the 4f levels that are left out, above all Pr's and Tb's, can really lie inside a wide gap, and make the real one narrower still."], "caution": "Some of these results are doubtful; see the notes after them.", "structure": {"cell": {"a": 8.256, "b": 6.879, "c": 6.849, "beta": 99.44}, "sites": [["Dy", "4e", 0.0763, 0.1434, 0.3218], ["Dy", "4e", 0.3613, 0.5539, 0.2497], ["O", "4e", 0.1166, 0.0871, 0.6498], ["S", "4e", 0.1801, 0.6344, 0.5754], ["S", "4e", 0.4236, 0.2229, 0.4697]], "relaxed_in": "r²SCAN", "starting_structure": "a measured one from the Crystallography Open Database"}, "values": {"host_band_gap_eV": 3.54, "stable_charges": [2, 1, 0], "further_charges_may_be_stable": true, "transition_levels": [{"charges": "+2/+1", "above_valence_band_eV": 2.12, "below_conduction_band_eV": 1.42}, {"charges": "+1/0", "above_valence_band_eV": 2.75, "below_conduction_band_eV": 0.79}], "formation_energy_with_fermi_level_at_valence_band_top_eV": {"+2": -2.78, "+1": -0.66, "0": 2.09}, "formation_energy_with_fermi_level_in_mid_gap_eV": 0.77, "growth_for_these_energies": {"favours_the_defect": "most", "chemical_potentials_from_elements_at_0_K_eV": {"S": -2.63}, "in_equilibrium_with": ["the phases into which the crystal would decompose, in its place", "solid Dy₂S₃ (structure by analogy)", "solid Dy₅S₇ from the Materials Project"]}, "opposite_growth": {"chemical_potentials_from_elements_at_0_K_eV": {"S": -0.04}, "in_equilibrium_with": ["the phases into which the crystal would decompose, in its place", "solid Dy₂S₃ (structure by analogy)", "solid Dy₆S₁₁ (structure by analogy)"], "adds_to_formation_energy_eV": 2.58}, "unpaired_electrons": {"+2": 0, "+1": 1, "0": 0}, "capture_of_a_carrier": {"charge_before": 1, "captures": "hole", "zero_phonon_line_eV": 2.12, "relaxation_energy_eV": 0.62, "mean_phonon_energy_meV": 27, "huang_rhys_factor": 22.7, "classical_barrier_to_nonradiative_capture_eV": 0.91, "emission_peak_if_radiative_eV": 1.5, "emission_width_at_300_K_eV": 0.44}}, "ground_state": {"method": "r²SCAN", "program": "our DFT code", "energy_above_hull_meV_per_atom": 9, "magnetic_order_without_4f_moments": "none"}, "notes_on_the_results": {"notes": ["Charges from +2 to 0 were calculated, in a supercell of 60 atoms whose images lie 9.7 Å apart. There, at one mean-value k-point, away from Γ, VASP relaxed seven defect structures with PBEsol, and then, with r²SCAN, the best at each charge that the defect held. A relaxation stops, often at its first step in the second functional, once it is predicted to gain under 4 meV more in the first or 8 meV in the second, and that gain is counted. One that runs out of steps may have up to 50 meV left. The size correction (after Kumagai and Oba) uses a static permittivity of 15.8 to 16.8 by axis. Of two sites it is on the one that is lowest at a charge of +2, by 0.02 eV in PBEsol. Its other charges were started only there, and on another site its levels may differ.", "At a charge of +2, its 5 nearest Dy (at first 2.73 to 2.93 Å away) move about 0.2 Å outwards, its 2 nearest O (at first 3.14 to 3.33 Å away) move about 0.1 Å inwards, and its nearest S (at first 3.32 Å away) moves about 0.3 Å inwards. At a charge of +1, with one unpaired electron and 57% of the atoms' spin on three Dy, its 5 nearest Dy (at first 2.73 to 2.93 Å away) move about 0.1 Å outwards, its 2 nearest O (at first 3.14 to 3.33 Å away) move about 0.05 Å inwards, and its nearest S (at first 3.32 Å away) moves about 0.2 Å inwards. At a charge of 0, its 5 nearest Dy (at first 2.73 to 2.93 Å away) move by under 0.05 Å on average, its 2 nearest O (at first 3.14 to 3.33 Å away) move about 0.05 Å inwards, and its nearest S (at first 3.32 Å away) moves about 0.1 Å inwards.", "These energies put the crystal 9 meV per atom above its competing phases of other formulas, which is within the functional's error, so it is taken as level with them, which narrows the chemical potentials' range or fixes them.", "At a charge of +1 the defect can capture a hole from the valence-band top, which frees 2.12 eV. The atoms then move, by 3.6 amu^½ Å in mass-weighted distance, and give 0.62 eV to phonons, so the emission peaks at 1.50 eV. Of that relaxation, 0.23 eV is the correction for the cell's size, mostly for the ions' polarisation beyond it. The motion and its forces are only those within the cell. By the forces that set off that motion, the phonons' mean energy is 27 meV, and so the Huang–Rhys factor is 23. That makes the band 0.31 eV wide at half its height in the cold, and 0.44 eV at 300 K. The two states' parabolas cross 0.91 eV up, which is the classical barrier to capture without light. Any error in HSE06's gap passes into these energies. Stiff modes rule the phonons' mean energy, so the Huang–Rhys factor is a lower bound. In our tests in GaN, this method's emission peaks were 0.15 to 0.9 eV too low.", "No run was made at a negative charge, since the search stops where PBEsol shows no level of the defect's own for more electrons, so such a state isn't ruled out.", "O₂ is taken as no richer than at 1000 K and 1 bar, and all else is at 0 K. With the Fermi level less than 1.39 eV above the valence-band top its energy is below zero, so it would form until it had pushed the Fermi level back.", "HSE06 often makes so wide a gap too narrow, by a few tenths of an eV or, in the widest, by over 2 eV, so levels may lie further from one edge or both than is given, and one just inside the true gap may be missed. The edges' error also passes into the formation energies of charged states, and of those with a shallow or localised carrier."]}, "run_times": {"this_property": ["Our DFT code, r²SCAN single point (20 atoms, 30 k-points): 12 s on 4 vCPUs (AMD EPYC).", "Our DFT code, HSE06 single point with band energies (20 atoms, 30 k-points, bands at 1 k-point): 2.5 min on 16 vCPUs (AMD EPYC).", "Our DFT code, r²SCAN single point with band energies (20 atoms, 54 k-points, bands at 4 k-points): 19 s on 4 vCPUs (AMD EPYC).", "Our DFT code, r²SCAN DFPT Γ-point phonons, permittivity and Born charges with their ground state (20 atoms, 30 k-points, 288-point k-mesh for the field's response in a reduced basis): 11 min on 16 vCPUs (AMD EPYC).", "pydefect, finite-size charge corrections, 9 runs: 2 to 3 s each on 4 vCPUs (Intel Xeon), summing to 22 s.", "Its runs, timed or not, include those on the perfect crystal, and any on an element, but not those behind its hull of competing phases."]}}